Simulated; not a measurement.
{"formula": "CoPt3", "space_group": "P4/mmm", "property": "optical response and colour of a metal", "method": {"name": "r²SCAN", "program": "dft", "known_error": "In our tests on 21 metals, its reflectance near 633 nm missed the measured one by 4 percentage points in the median, but by 19 to 28 in copper, TiN and AuAl₂, and in an earlier test by 38 in VN."}, "notes": ["The spectrum is that of independent particles, without local fields or spin–orbit coupling. The free electrons' damping isn't calculated, but taken as 0.1 eV. The transitions between bands are smeared by 0.1 eV, and their lifetimes, which would smooth peaks and dips, are left out.", "A reflectance is a flat surface's at normal incidence, and the colour is that of its mirror reflection in daylight. They and ε are means over polarisations. The film is free-standing and has that mean ε, and the sunlight is AM1.5G. The sphere is far smaller than the wavelength, and a value for a range is a mean over photon energy.", "These are the figures of the magnetic order that is given, and can change much with that order. The plasma energy and colour can be far off if the moments are false.", "The lowest plasmon is taken as the first energy at which ε₁ rises through zero with an ε₂ under 2, or under 5 if that zero is sharp.", "The remaining notes are on the crystal's structure and ground state.", "r²SCAN puts the magnetic metals Cr, Fe and Co too low in energy beside many of their compounds, so one that has been made can seem unstable, most of all where that element is among its competing phases.", "r²SCAN can give a metal moments that are too large, or that the real one lacks, and can choose the wrong order."], "structure": {"cell": {"a": 2.722, "c": 7.73}, "sites": [["Co", "1a", 0, 0, 0], ["Pt", "1b", 0, 0, 0.5], ["Pt", "2h", 0.5, 0.5, 0.231]], "relaxed_in": "r²SCAN", "starting_structure": "a calculated one from the Alexandria database"}, "values": {"unscreened_plasma_energy_of_free_electrons_eV": 7.19, "least_unscreened_plasma_energy_over_polarisations_eV": 5.86, "polarisation_of_plasmon_and_onset": "across c", "lowest_plasmon_eV": null, "interband_onset_eV": null, "reflectance_percent": {"450 nm": 67, "550 nm": 71, "633 nm": 71, "650 nm": 72}, "permittivity_at_633_nm": {"ε1": -16, "ε2": 24}, "interband_ε2": {"0.5 eV": 95, "0.75 eV": 75, "1 eV": 52, "1.25 eV": 40, "1.5 eV": 32, "2 eV": 24, "3 eV": 13, "5 eV": 5.6}, "plasmonic_quality_−ε1/ε2_at_633_nm": 0.66, "colour_CIELAB": {"L*": 87, "a*": 0, "b*": 3, "C*": 3}, "sunlight_absorbed_by_an_opaque_piece_percent": 25, "daylight_through_a_10_nm_film_percent": 17, "width_of_hyperbolic_range_eV": 0.0, "absorption_of_a_small_sphere_in_water_um2_per_um3": {"400 to 700 nm": 12, "700 to 1350 nm": 2.6}, "mean_interband_ε2_from_800_to_2500_nm": 56}, "ground_state": {"method": "r²SCAN", "program": "dft", "energy_above_hull_meV_per_atom": 23, "magnetic_order": "ferromagnetic"}, "notes_on_the_results": {"notes": ["The free electrons' plasma energy is 7.19 eV (7.8 across c and 5.9 along c). The plasmon is given for light polarised across c, where the crystal conducts best. That polarisation's ε₁ first rises through zero at 6.27 eV, but with an ε₂ of 3.9 that is too damped to count as a plasmon. With such a loss a zero counts only if its width is under a fifth of its energy, and this one's width is 3.25 eV. That polarisation has no plasmon up to 24 eV.", "For light polarised across c, the ε₂ of the transitions between bands is already over 1 at 0.3 eV, the lowest energy that is looked at, so no onset is given.", "At 633 nm, depending on the polarisation, it reflects 74% across c and 66% along c, a contrast of 7 points by the unrounded values.", "The absorption of a small sphere of it in water has no strong, clear peak between 0.5 and 5 eV, but rises to 95 μm² per μm³ by 5 eV. The sphere's plasmon needs ε₁ near −3.5 and a small ε₂.", "From 6.27 eV to 6.33 eV, ε₁ is negative for one polarisation and positive for another. But to count as hyperbolic it has to be larger in size than ε₂ in both, and no such range is 0.05 eV wide. Within that stretch it comes nearest at 6.30 eV, where ε is 0.07 + 3.9i across c and −0.09 + 3.9i along c.", "The remaining notes are on the crystal's structure and ground state.", "The crystal lies 23 meV per atom above another structure of this formula, a measured one (COD 1524398) in space group Pm-3m."]}, "run_times": {"this_property": ["r²SCAN single point with independent-particle optics (4 atoms, 4,624 k-points, 39 empty bands, spin-polarised): 36 min on 4 vCPUs (AMD EPYC)."]}}